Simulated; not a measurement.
{"formula": "VWSe2S2", "space_group": "P-6m2", "property": "piezoelectric response", "method": {"name": "r²SCAN+U+rVV10 (U = 1 eV on V and 3 eV on W), from the Berry phases and stresses of strained cells, the Born charges and the vibrations at Γ, at 0 K, with those charges from Berry phases, and with the electronic permittivity in HSE06, in its magnetic order", "program": "dft", "known_error": "In our tests of r²SCAN on three crystals like wurtzite, d₃₃ was 2 to 20% from the measured one, and a soft crystal's coefficients, or those whose electrons' and atoms' parts largely cancel, can be much further off; none of those tests was on a magnet or was in r²SCAN+U+rVV10."}, "notes": ["Perturbation theory here doesn't take r²SCAN with spin, so the electronic permittivity, on which k² and g rest in part, is HSE06's. In our tests HSE06's electronic permittivity was 5% below the measured one in MnO, and 7 to 25% below PBEsol+U's in four oxides.", "The coefficients are the independent ones of one domain, in Voigt's notation, with x along a and y in the plane of a and b. e is for a held strain, and d for a free crystal. Both change sign in the inverted crystal.", "The values leave out spin–orbit coupling.", "The remaining notes are on the crystal's structure and ground state.", "r²SCAN+rVV10 can choose the wrong magnetic order, or give one to a crystal that really has none."], "caution": "Some of these results are doubtful; see the notes after them.", "values": {"largest_longitudinal_e_C_per_m2": 0.16, "largest_longitudinal_d_pC_per_N": 1.2, "largest_shear_d_pC_per_N": 2.5, "size_of_hydrostatic_d_pC_per_N": 0.0, "largest_longitudinal_g_mV_m_per_N": 8.3, "largest_thickness_coupling_k2_percent": 0.1, "largest_shear_thickness_coupling_k2_percent": 0.3, "largest_clamped_film_e31f_C_per_m2": 0.21, "largest_harvesting_figure_GPa": 0.3, "e_C_per_m2": {"e22": -0.16}, "d_pC_per_N": {"d22": -1.2}, "elastic_constants_GPa": {"C11": 189, "C12": 58.8, "C13": 9.2, "C33": 46.3, "C44": 13.0}}, "structure": {"cell": {"a": 3.238, "c": 12.707}, "sites": [["V", "1a", 0, 0, 0], ["W", "1d", "1/3", "2/3", 0.5], ["Se", "2h", "1/3", "2/3", 0.1265], ["S", "2g", 0, 0, 0.3788]], "relaxed_in": "r²SCAN+rVV10", "starting_structure": "a calculated one, made by putting other elements into a structure from the Materials Project or the Crystallography Open Database and relaxing it with the learned potential PET-OMat"}, "ground_state": {"method": "r²SCAN+rVV10", "program": "dft", "energy_above_hull_meV_per_atom": 21, "magnetic_order": "ferromagnetic", "kind_of_order_is_decided_in_this_method": false}, "notes_on_the_results": {"notes": ["Those differ slightly, which adds to the error of any difference between the runs, and can by itself fail a check.", "In r²SCAN+rVV10 the gap is under 0.3 eV, so the crystal was relaxed again in r²SCAN+U+rVV10, with a U of 1 eV on V and 3 eV on W. These results are for that crystal, and the structure that is given is the one from which it began. The new cell is 0.4% larger, and its gap on the k-mesh is 0.44 eV.", "The longitudinal e is largest in size along the lattice's [1 −1 0], at −0.16 C/m². Of that, −0.19 comes from the electrons with the atoms held, and +0.03 from the atoms' shifts.", "A plate's most nearly longitudinal thickness vibration has a coupling k² of up to 0.1%, with the plate's normal along the lattice's [1 −1 0]. Along it, the static permittivity with the cell held is 16.8, and the stiffness against stretching is 189 GPa. A shear thickness vibration's k² is up to 0.3%, with the normal along a. Its motion is along (x, y, z) = (0.00, 1.00, 0.00), with an e of 0.16 C/m² in size and a stiffness at zero field of 65.2 GPa. The static permittivity along that normal is 16.8.", "In a film that its substrate holds in the plane, the transverse coefficient e₃₁,f, which is the charge on its faces for a stretch in the plane, is up to 0.21 C/m² in size, with the film's normal along the lattice's [1 −1 0]. With that normal, e₃₁,f is +0.21 C/m² for a stretch along (x, y, z) = (0.50, 0.87, 0.00), against +0.01 for one across that. Of the +0.21, +0.25 comes from the electrons with the atoms held, and −0.04 from the atoms' shifts. The harvesting figure e₃₁,f²/ε is up to 0.30 GPa, with the normal along the lattice's [1 −1 0], where the film's relative permittivity is 16.8.", "In size, the largest longitudinal d is 1.2 pC/N, along the lattice's [1 −1 0]. The largest voltage coefficient g of a plate with electrodes on its faces, which is d over the free crystal's permittivity, both along its normal, is 8.3 mV m/N, along the lattice's [1 −1 0]. The largest shear coefficient of any cut is 2.5 pC/N in size, with the field along a, and the shear in a plane that contains the field. The crystal isn't polar, so an equal pressure on all sides gives no polarisation.", "For comparison, the crystal was relaxed again and calculated wholly in PBEsol, with a U of 2.4 eV on V and 6.2 eV on W, without dispersion forces. Against the new cell's, its volume there is 0.8% smaller. Its gap on the k-mesh is then 0.60 eV. That gives a largest longitudinal e of 0.25 C/m² and d of 2.1 pC/N. That relaxation, and any run in PBEsol with phonons or Berry phases, count in this record's times, but not in its values.", "The remaining notes are on the crystal's structure and ground state.", "The magnetic order is undecided, since the lowest states are too close to rank with confidence.", "The V ions lie on a symmetry axis and, by a rough count from the net moment, may have their d level partly filled, and no run started from a Jahn–Teller distortion that alternates from ion to ion. So r²SCAN+rVV10 could have missed a gap that needs such a distortion, or an order of the orbitals or charges.", "Calculated moments can open a gap as narrow as this crystal's in one that is really a metal, as r²SCAN's do in TaSe₂, though a real gap may also be wider."]}, "run_times": {"this_property": ["r²SCAN+U+rVV10 single point, 6 runs (6 atoms, spin-polarised): from 5 s (98 k-points) to 16 s (576 k-points) on 4 vCPUs, summing to 52 s.", "r²SCAN+U+rVV10 relaxation, 2 runs (6 atoms, spin-polarised): 19 s (243 k-points, 7 steps) and 37 s (432 k-points, 4 steps) on 4 vCPUs (AMD EPYC).", "r²SCAN+U+rVV10 search for the lowest filling of the orbitals (6 atoms, 50 k-points, spin-polarised, light settings): 7 s on 4 vCPUs (AMD EPYC).", "r²SCAN+U+rVV10 single point with band energies, 2 runs (6 atoms, 432 k-points, spin-polarised): 15 s (bands at 14 k-points) and 49 s (bands at 125 k-points) on 4 vCPUs.", "r²SCAN+U+rVV10 finite-difference Γ-point phonons with their ground state (6 atoms, 432 k-points, spin-polarised): 17 min on 4 vCPUs (Intel Xeon Platinum 8488C).", "r²SCAN+U+rVV10 single point with Berry-phase polarisation, 9 runs (6 atoms, 432 k-points, spin-polarised): 44 s to 10 min each on 4 vCPUs, summing to 28 min.", "HSE06 single point (6 atoms, 98 k-points, spin-polarised): 1.8 min on 16 vCPUs (AMD EPYC).", "HSE06 DFPT permittivity and Born charges with their ground state (6 atoms, 98 k-points, 576-point k-mesh for the field's response in a reduced basis, 2,904-point k-mesh for the sum of the electric susceptibility, 16-point k-mesh for the exact exchange in that response, spin-polarised): 13 min on 32 vCPUs (AMD EPYC).", "r²SCAN+U+rVV10 single point with Berry-phase polarisation, 3 runs (6 atoms, 784 k-points, spin-polarised): 28 to 32 s each on 4 vCPUs (AMD EPYC), summing to 91 s.", "r²SCAN+U+rVV10 single point with Berry-phase polarisation, 2 runs (6 atoms, 784 k-points, spin-polarised): 20 to 34 s each on 16 vCPUs (AMD EPYC).", "PBEsol+U single point, 2 runs (6 atoms, spin-polarised): 13 s (98 k-points) and 13 s (576 k-points) on 4 vCPUs (Intel Xeon).", "PBEsol+U relaxation, 2 runs (6 atoms, spin-polarised): 12 s (243 k-points, 7 steps) and 20 s (432 k-points, 3 steps) on 4 vCPUs.", "PBEsol+U single point with band energies, 2 runs (6 atoms, 432 k-points, spin-polarised): 17 s (bands at 22 k-points) and 22 s (bands at 124 k-points) on 4 vCPUs.", "PBEsol+U DFPT Γ-point phonons, permittivity and Born charges with their ground state (6 atoms, 300 k-points, 784-point k-mesh for the field's response in a reduced basis, 1,296-point k-mesh for the sum of the electric susceptibility, spin-polarised): 17 min on 4 vCPUs (Intel Xeon Platinum 8488C).", "PBEsol+U single point with Berry-phase polarisation, 3 runs (6 atoms, 784 k-points, spin-polarised): 17 s each on 4 vCPUs (AMD EPYC), summing to 51 s.", "PBEsol+U single point with Berry-phase polarisation, 2 runs (6 atoms, 784 k-points, spin-polarised): 18 to 27 s each on 16 vCPUs (AMD EPYC).", "Together these used 12 vCPU-hours."]}}